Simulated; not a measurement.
{"series": "Wet etching by H₂O₂, as an oxidant, with no further water molecules: Si–SiH₃, with OH or SiH₃ on the centre", "what_changes": "the number of SiH₃ groups on the centre", "about": "These values are gathered from the members' own records, and the series may have further members that aren't given here. A pair of members is compared in the methods that have both. The methods disagree on it if two put it in opposite orders, each by more than any stated margin, and it's otherwise too close to tell if one is within that margin. Signs are counted likewise. A percentage is null where the mean size is within the margin. Agreement between methods doesn't show that they're right.", "quantities": [{"quantity": "the free-energy barrier at 25 °C, in kJ/mol, as the largest rise from the separate reactants, their complex or an intermediate", "methods_and_checks": ["Each cluster is a free molecule, whose name gives the bond that breaks after a dash, or as atoms 1 and 2 of its SMILES, and one step's rate isn't a film's etch rate. The functionals' values are def2-TZVPD single points by PySCF 2.15.1, in SMD water unless another continuum is named, on B3LYP-D4's structures, which a learned potential proposed, and with B3LYP-D4's vibrations. Any CCSD(T) is Psi4 1.11's DLPNO, with MP2's correction to the basis limit and ωB97M-V's solvation. The separate reactants are the cluster alone, and the etchant with its waters, each at 1 mol/L but for water, which is pure. Every method's barrier is along the path whose top is the lowest found by ωB97M-V, though it may start from a minimum beside that path, and every method's highest free energy is on that same path, which needn't be the lowest by the other methods. These calculations missed their check against measurements. ωB97M-V's barriers are 13 kJ/mol (17%) off on average for molecules in water, and order 49 of 53 clearly different pairs rightly, but its differences are about as far off as the measured ones are large. Against films' etch rates it's 27 kJ/mol (30%) off for Si, Ge and their compounds, and 44 (54%) too low for metals' oxides. It orders only 24 of 35 clear pairs of films rightly, and wrongly makes nitride faster than silica in dilute HF, and Ge slower than Si in H₂O₂.", "In our oxidations by peroxides, ωB97M-V is on average 14 kJ/mol (about 12% of the barrier) above CCSD(T) at 100 highest saddles whose O–O is over 1.7 Å, by up to 49, but on average level with it at 292 shorter ones. So a barrier with a long O–O is probably too high, and its choice between two mechanisms with unlike O–O lengths is unreliable.", "The products' complex is the lowest oxidised form that was found, which may lie further steps beyond the last saddle."], "members": [{"member": "Si(OH)₃–SiH₃", "note": "Oxidation in several steps. Its record lists a doubt.", "ωB97M-V": 121.7, "PBE0-D3(BJ)": 121.3, "LC-ωPBE-D3(BJ)": 126.5, "CCSD(T)": 131.2, "ωB97M-V in C-PCM": 125.4}, {"member": "Si(SiH₃)(OH)₂–SiH₃", "note": "Oxidation in one step.", "ωB97M-V": 135.0, "PBE0-D3(BJ)": 113.9, "r²SCAN-D4": 69.9, "LC-ωPBE-D3(BJ)": 162.7, "CCSD(T)": 114.0, "ωB97M-V in C-PCM": 136.3}, {"member": "Si(SiH₃)₂(OH)–SiH₃", "note": "Oxidation in one step. Its record lists a doubt.", "ωB97M-V": 150.8, "PBE0-D3(BJ)": 127.1, "r²SCAN-D4": 82.2, "LC-ωPBE-D3(BJ)": 180.7, "CCSD(T)": 125.9, "ωB97M-V in C-PCM": 150.6}]}, {"quantity": "the path's highest free energy above the separate reactants at 25 °C, in kJ/mol", "methods_and_checks": ["Each cluster is a free molecule, whose name gives the bond that breaks after a dash, or as atoms 1 and 2 of its SMILES, and one step's rate isn't a film's etch rate. The functionals' values are def2-TZVPD single points by PySCF 2.15.1, in SMD water unless another continuum is named, on B3LYP-D4's structures, which a learned potential proposed, and with B3LYP-D4's vibrations. Any CCSD(T) is Psi4 1.11's DLPNO, with MP2's correction to the basis limit and ωB97M-V's solvation. The separate reactants are the cluster alone, and the etchant with its waters, each at 1 mol/L but for water, which is pure. Every method's barrier is along the path whose top is the lowest found by ωB97M-V, though it may start from a minimum beside that path, and every method's highest free energy is on that same path, which needn't be the lowest by the other methods. These calculations missed their check against measurements. ωB97M-V's barriers are 13 kJ/mol (17%) off on average for molecules in water, and order 49 of 53 clearly different pairs rightly, but its differences are about as far off as the measured ones are large. Against films' etch rates it's 27 kJ/mol (30%) off for Si, Ge and their compounds, and 44 (54%) too low for metals' oxides. It orders only 24 of 35 clear pairs of films rightly, and wrongly makes nitride faster than silica in dilute HF, and Ge slower than Si in H₂O₂.", "In our oxidations by peroxides, ωB97M-V is on average 14 kJ/mol (about 12% of the barrier) above CCSD(T) at 100 highest saddles whose O–O is over 1.7 Å, by up to 49, but on average level with it at 292 shorter ones. So a barrier with a long O–O is probably too high, and its choice between two mechanisms with unlike O–O lengths is unreliable.", "The products' complex is the lowest oxidised form that was found, which may lie further steps beyond the last saddle."], "members": [{"member": "Si(OH)₃–SiH₃", "ωB97M-V": 121.7, "PBE0-D3(BJ)": 121.3, "LC-ωPBE-D3(BJ)": 126.5, "CCSD(T)": 131.2, "ωB97M-V in C-PCM": 125.4}, {"member": "Si(SiH₃)(OH)₂–SiH₃", "ωB97M-V": 135.0, "PBE0-D3(BJ)": 113.9, "r²SCAN-D4": 69.9, "LC-ωPBE-D3(BJ)": 162.7, "CCSD(T)": 114.0, "ωB97M-V in C-PCM": 136.3}, {"member": "Si(SiH₃)₂(OH)–SiH₃", "ωB97M-V": 150.8, "PBE0-D3(BJ)": 127.1, "r²SCAN-D4": 82.2, "LC-ωPBE-D3(BJ)": 180.7, "CCSD(T)": 125.9, "ωB97M-V in C-PCM": 150.6}]}, {"quantity": "the free energy of the whole reaction with the neutral reagent, between separate molecules with no explicit water at 25 °C, in kJ/mol", "methods_and_checks": ["Each cluster is a free molecule, whose name gives the bond that breaks after a dash, or as atoms 1 and 2 of its SMILES, and one step's rate isn't a film's etch rate. The functionals' values are def2-TZVPD single points by PySCF 2.15.1, in SMD water unless another continuum is named, on B3LYP-D4's structures, which a learned potential proposed, and with B3LYP-D4's vibrations. Any CCSD(T) is Psi4 1.11's DLPNO, with MP2's correction to the basis limit and ωB97M-V's solvation. The separate reactants are the cluster alone, and the etchant with its waters, each at 1 mol/L but for water, which is pure.", "Against eight measured equilibria, ωB97M-V's net reactions are 28 kJ/mol (109%) too favourable for the four in which HF replaces a borate's OH, and 6 (47%) off on average for the rest."], "members": [{"member": "Si(OH)₃–SiH₃", "ωB97M-V": -546.9, "PBE0-D3(BJ)": -521.1, "r²SCAN-D4": -536.5, "LC-ωPBE-D3(BJ)": -535.5, "CCSD(T)": -557.8, "ωB97M-V in C-PCM": -549.1}, {"member": "Si(SiH₃)(OH)₂–SiH₃", "ωB97M-V": -546.1, "PBE0-D3(BJ)": -519.1, "r²SCAN-D4": -534.9, "LC-ωPBE-D3(BJ)": -534.3, "CCSD(T)": -556.0, "ωB97M-V in C-PCM": -548.6}, {"member": "Si(SiH₃)₂(OH)–SiH₃", "ωB97M-V": -517.2, "PBE0-D3(BJ)": -489.3, "r²SCAN-D4": -503.6, "LC-ωPBE-D3(BJ)": -505.8, "CCSD(T)": -525.8, "ωB97M-V in C-PCM": -519.5}], "agreement": {"margin": 4.0, "all methods": {"on_each_member's_sign": {"agree": 3, "disagree": 0}, "on_each_pair's_order": {"agree": 2, "disagree": 0, "too_close_to_tell": 1}}, "PBE0-D3(BJ) against ωB97M-V": {"on_each_member's_sign": {"agree": 3, "disagree": 0}, "on_each_pair's_order": {"agree": 2, "disagree": 0, "too_close_to_tell": 1}, "mean_difference": 26.9, "mean_absolute_difference_as_percent_of_the_mean_size": 5.0, "mean_absolute_difference_in_changes_between_members_as_percent_of_their_mean_size": 7.1}, "r²SCAN-D4 against ωB97M-V": {"on_each_member's_sign": {"agree": 3, "disagree": 0}, "on_each_pair's_order": {"agree": 2, "disagree": 0, "too_close_to_tell": 1}, "mean_difference": 11.7, "mean_absolute_difference_as_percent_of_the_mean_size": 2.2, "mean_absolute_difference_in_changes_between_members_as_percent_of_their_mean_size": 10.8}, "LC-ωPBE-D3(BJ) against ωB97M-V": {"on_each_member's_sign": {"agree": 3, "disagree": 0}, "on_each_pair's_order": {"agree": 2, "disagree": 0, "too_close_to_tell": 1}, "mean_difference": 11.5, "mean_absolute_difference_as_percent_of_the_mean_size": 2.1, "mean_absolute_difference_in_changes_between_members_as_percent_of_their_mean_size": 1.3}, "CCSD(T) against ωB97M-V": {"on_each_member's_sign": {"agree": 3, "disagree": 0}, "on_each_pair's_order": {"agree": 2, "disagree": 0, "too_close_to_tell": 1}, "mean_difference": -9.8, "mean_absolute_difference_as_percent_of_the_mean_size": 1.8, "mean_absolute_difference_in_changes_between_members_as_percent_of_their_mean_size": 7.7}, "ωB97M-V in C-PCM against ωB97M-V": {"on_each_member's_sign": {"agree": 3, "disagree": 0}, "on_each_pair's_order": {"agree": 2, "disagree": 0, "too_close_to_tell": 1}, "mean_difference": -2.33, "mean_absolute_difference_as_percent_of_the_mean_size": 0.4, "mean_absolute_difference_in_changes_between_members_as_percent_of_their_mean_size": 1.0}}}]}